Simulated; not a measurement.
{"formula": "Zr5Ni4Al", "space_group": "P4/m", "property": "surface energy and work function", "of": {"face": "(1 1 0)", "terminations": ["ZrAl, with Zr at 0.83 Å beneath it as cut", "Zr, with Ni at 0.41 Å beneath it as cut"]}, "method": {"name": "r²SCAN on a slab", "program": "dft", "known_error": "In our r²SCAN tests, work functions were 0.2 eV too low on average and up to 0.7 (37 faces of 16 crystals), and five elements' mean surface energies within 21% of measurement; compounds' are untested."}, "notes": ["The slab has no spin, so any moment that Ni would take up at the face is left out.", "The surface stress is rough: in our test on one face of a metal, it went from 0.8 to 1.9 N/m with the mesh and the thickness.", "The cut breaks 17.9 Zr–Ni (2.67 to 2.78 Å), 17.9 Zr–Zr (3.31 to 3.50 Å), 11.9 Zr–Al (2.98 Å) and 6.0 Ni–Al (2.87 Å) bonds per nm², for the two new faces together.", "The slab's two sides differ, so its energy and stress are their means, and any pair of numbers is in the order of the terminations.", "The slab is bare and stoichiometric. A learned potential (PET-OMat) chose its cut and starting positions, from which r²SCAN relaxed it, with its middle held. A reconstruction may have been missed, and no other thickness was tried."], "caution": "The crystal's structure or ground state is in some doubt; see the notes after the results.", "structure": {"cell": {"a": 7.166, "c": 3.311}, "sites": [["Zr", "1a", 0, 0, 0], ["Zr", "4k", 0.1878, 0.3525, 0.5], ["Ni", "4j", 0.1224, 0.632, 0], ["Al", "1c", 0.5, 0.5, 0]], "relaxed_in": "r²SCAN", "starting_structure": "a calculated one from the Materials Project", "slab": {"atoms": 30, "thickness_A": 15.2, "surface_cell": {"a": 3.31, "b": 10.13, "gamma": 90.0}}}, "values": {"mean_surface_energy_J_per_m2": 2.16, "work_function_eV": [3.87, 3.45], "mean_tensile_surface_stress_averaged_over_directions_N_per_m": 1.5, "outer_atoms_move_out_from_slab_middle_A": [{"Zr": -0.19, "Al": -0.16}, {"Zr": -0.3}]}, "ground_state": {"method": "r²SCAN", "program": "dft", "energy_above_hull_meV_per_atom": 15, "magnetic_order": "none"}, "notes_on_the_results": {"notes": ["Another cut of this face gives 2.15 J/m², as the mean of its two sides.", "The remaining notes are on the crystal's structure and ground state.", "Learned potentials relaxed some other structures of this formula and put them higher, and DFT didn't calculate them, so one may still be lower."]}, "run_times": {"this_property": ["The learned potential PET-OMat, first guess at the structure, which DFT may not use (10 atoms): 8 s on 4 vCPUs (Intel Xeon).", "The learned potential PET-OMat, screening and relaxations of candidate slabs, 3 runs (at most 112 atoms): from 44 s (1 face) to 5.0 min (12 faces) on 16 vCPUs (AMD EPYC), summing to 6.7 min.", "r²SCAN relaxation in a fixed cell, 5 runs (cell with vacuum): from 61 s (20 atoms, 66 k-points, 5 steps) to 9.8 min (60 atoms, 22 k-points, 7 steps) on 16 vCPUs (AMD EPYC), summing to 16 min.", "r²SCAN single point, 10 runs: from 24 s (10 atoms, 1,326 k-points) to 3.5 min (50 atoms, 48 k-points, cell with vacuum) on 16 vCPUs, summing to 13 min.", "Together these used 9.6 vCPU-hours.", "These runs were for 5 cuts of its faces together."]}}